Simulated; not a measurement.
{"formula": "CrVI4", "space_group": "P-1", "property": "magnetic ordering temperature, exchange couplings and magnons", "method": {"name": "r²SCAN+U+rVV10 (U = 1 eV on Cr and 1 eV on V) fit to collinear orders' energies, with a classical Monte Carlo", "program": "The DFT code and UppASD 6.0.2", "known_error": "On oxides and fluorides with a U it was mostly too low, and came within a quarter of the measured ordering temperature for 7 of 9 in our first test but only 1 of 11 in a second, where it gave 0.1 to 2 times the measured one, and it was far too high for a ferromagnetic iodide."}, "notes": ["These values belong to the calculated collinear order, which may well not be the real one, and another order would have others.", "The couplings are from the energies of collinear orders, with the relaxed crystal held. 24 runs were made, in cells of up to 48 atoms. The k-meshes have 12 to 24 points.", "The model leaves out anisotropy, which can hold a collinear order against a small gain.", "The Curie–Weiss temperature is much rougher than an ordering temperature, and can have the wrong sign where couplings compete.", "A coupling's neighbours are the number of such pairs that an atom of its first site has, on average.", "With a U the couplings and magnons may still be too strong. Classical spins order too low, which can hide that in the temperature.", "The values leave out spin–orbit coupling.", "The remaining notes are on the crystal's structure and ground state.", "In our tests on five chlorides and bromides, the gap in r²SCAN with a U was up to 1.5 eV too narrow.", "r²SCAN+U+rVV10 can choose the wrong magnetic order, or give one to a crystal that really has none.", "With a U, an order of the d orbitals can distort a crystal far more than it really does."], "caution": "Some of these results are doubtful; see the notes after them.", "values": {"neel_temperature_K": null, "mean_field_temperature_K": null, "curie_weiss_temperature_K": 39, "model_keeps_the_order": false, "magnon_bandwidth_meV": null, "mean_spins_with_what_they_induce_μB": {"Cr": 4.0, "V": 3.0}, "chief_couplings": [{"pair": "Cr–V", "distance_Å": 4.05, "neighbours": 1, "spins": "parallel", "J_meV": 1.61}, {"pair": "Cr–V", "distance_Å": 4.17, "neighbours": 1, "spins": "parallel", "J_meV": 6.32}, {"pair": "Cr–V", "distance_Å": 4.17, "neighbours": 1, "spins": "parallel", "J_meV": 5.45}, {"pair": "Cr–V", "distance_Å": 6.8, "neighbours": 1, "spins": "parallel", "J_meV": -1.09}, {"pair": "V–V", "distance_Å": 4.1, "neighbours": 1, "spins": "opposed", "J_meV": 1.31}, {"pair": "V–V", "distance_Å": 4.16, "neighbours": 1, "spins": "parallel", "J_meV": 2.78}, {"pair": "Cr–Cr", "distance_Å": 4.11, "neighbours": 1, "spins": "opposed", "J_meV": -3.29}, {"pair": "Cr–Cr", "distance_Å": 4.15, "neighbours": 1, "spins": "parallel", "J_meV": -2.89}, {"pair": "Cr–Cr", "distance_Å": 7.09, "neighbours": 1, "spins": "parallel", "J_meV": 1.11}]}, "structure": {"cell": {"a": 7.827, "b": 8.042, "c": 8.125, "alpha": 104.77, "beta": 117.05, "gamma": 105.05}, "sites": [["Cr", "2i", 0.2494, 0.2482, 0.2491], ["V", "2i", 0.2511, 0.7524, 0.2513], ["I", "2i", 0.0253, 0.0697, 0.7784], ["I", "2i", 0.0431, 0.5932, 0.8113], ["I", "2i", 0.4548, 0.906, 0.6907], ["I", "2i", 0.4772, 0.4307, 0.7211]], "relaxed_in": "r²SCAN+U+rVV10 (U = 1 eV on Cr and 1 eV on V)", "starting_structure": "a calculated one from the Alexandria database"}, "ground_state": {"method": "r²SCAN+U+rVV10", "program": "dft", "energy_above_hull_meV_per_atom": 9, "magnetic_order": "antiferromagnetic", "kind_of_order_is_decided_in_this_method": false}, "notes_on_the_results": {"notes": ["They are fitted to E = −Σ J e·e over pairs of unit vectors, so a positive J favours parallel spins. There are 16 couplings, out to 7.1 Å, which take in those of longer bonds. Of the couplings, 7 are too small to tell from none, and taken as none. The fit misses the energies by 0.48 meV per spin, where those energies span 14 meV per spin. So large a misfit could hide weak couplings that matter, so the results are rough.", "All of one atom's couplings add up to: Cr +13.8, V +13.8 meV. In such a sum each counts as positive where it favours this order. In the model, parallel spins lie 0.99 meV per spin above this order, with the structure held.", "Cooled in UppASD, the model ends in another collinear order, 1.1 meV per spin below this order. That gain is 13.7% of the cooled state's energy. In that state the Cr–V pairs at 6.80 Å that are parallel in this order have a mean cosine of −1.00.", "In a classical Monte Carlo (UppASD) the cooled state orders at 30 K, against 62 K in mean field. Since that state isn't the collinear order that was calculated, neither of its temperatures is given as a value.", "With the same couplings, quantum spins that all had one S would have mean-field and Curie–Weiss temperatures (S + 1)/S times as large as these classical ones. But the model's moments differ in size, and if the real spins do too, no such factor holds.", "The remaining notes are on the crystal's structure and ground state.", "The crystal's relaxation began in space group C2/m with 6 atoms in the primitive cell, and didn't keep that symmetry.", "The magnetic order is undecided, since the lowest states are too close to rank with confidence.", "The gap depends on the order: in r²SCAN+U+rVV10 and on the same k-points, another state, with a net moment of 7.0 μB per formula unit, has a gap that is 0.45 eV narrower.", "Against the structure on which the magnetic orders were first compared, the lowest one's relaxation strains the crystal by up to 2.9% and shifts atoms by up to 0.12 Å."]}, "run_times": {"this_property": ["r²SCAN+U+rVV10 single point, 24 runs (spin-polarised): from 30 s (24 atoms, 24 k-points) to 3.5 min (48 atoms, 16 k-points) on 16 vCPUs (Intel Xeon), summing to 36 min.", "UppASD, classical Heisenberg Monte Carlo temperature scan with the model's ground state (8 spins and 26 couplings per cell, supercells of some thousands of spins): 49 s on 16 vCPUs (Intel Xeon).", "Together these used 9.8 vCPU-hours."]}}